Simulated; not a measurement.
{"material": "amorphous B₄₆H₂₉C₁₅N₁₀ at 1.851 g/cm³", "nominal_atomic_percent": {"B": 46.0, "C": 15.0, "H": 29.0, "N": 10.0}, "how_its_cells_were_made": "Learned potentials (NEPs) cooled 6 melts of about 126 atoms (starting temperature 3000 to 3700 K) at 7 to 32 K/ps, at the stated density. Of several coolings of each, the amorphous one of lowest energy was annealed by the learned potential PET-MAD. The amorphous ones were 6 from NEP89. VASP, in r²SCAN+rVV10 without spin, then relaxed each glass's atoms at 0 K. Springs hindered gas molecules from forming while it was hot. The density is an input. So fast a quench leaves far more dangling bonds than a real film has, and the composition may really crystallise or unmix.", "cell": "Number 3 of 5. One cell's values scatter about the glass's.", "atoms_in_the_cell": {"B": 58, "C": 19, "H": 37, "N": 13}, "structure": {"method": "A learned potential's quench, last relaxed in r²SCAN+rVV10 by our DFT code.", "cubic_cell_side_angstrom": 9.879, "positions_angstrom": {"B": [[1.1, 6.41, 7.04], [7.6, 1.26, 6.21], [5.75, 0.94, 4.47], [2.23, 3.2, 6.22], [3.68, 8.82, 1.07], [2.49, 1.23, 8.37], [7.88, 5.25, 6.88], [2.77, 6.18, 7.48], [3.53, 4.43, 7.18], [9.18, 2.98, 2.23], [5.25, 3.34, 4.76], [9.15, 8.66, 3.58], [1.91, 8.99, 0.93], [5.14, 3.34, 0.01], [1.82, 4.79, 6.86], [6.84, 1.27, 0.12], [5.07, 8.86, 5.25], [3.0, 8.54, 6.66], [0.27, 8.6, 1.35], [4.07, 5.54, 1.59], [3.87, 4.08, 8.9], [0.74, 5.22, 3.27], [0.4, 6.14, 0.68], [1.88, 4.11, 0.09], [8.15, 0.62, 1.95], [2.87, 8.17, 9.48], [3.39, 1.71, 4.18], [4.28, 0.76, 8.64], [2.92, 0.3, 1.86], [6.33, 4.31, 2.44], [1.3, 6.16, 8.64], [2.19, 3.19, 1.78], [4.13, 6.95, 2.65], [3.72, 3.92, 2.33], [3.13, 9.06, 4.16], [2.46, 4.9, 1.56], [1.45, 1.45, 3.87], [7.43, 2.36, 3.81], [9.22, 4.56, 8.91], [3.83, 2.17, 9.49], [0.49, 1.47, 6.29], [2.2, 2.45, 0.02], [7.45, 8.27, 5.6], [3.22, 5.42, 0.04], [3.54, 3.77, 3.97], [3.98, 3.95, 5.66], [0.37, 5.53, 5.8], [3.11, 1.83, 1.19], [4.49, 0.53, 0.75], [5.31, 4.39, 6.38], [2.15, 6.79, 4.79], [6.63, 9.09, 3.25], [1.93, 7.22, 2.47], [1.63, 0.85, 0.63], [4.4, 9.05, 9.36], [4.93, 5.05, 0.11], [3.11, 9.33, 8.18], [1.66, 9.51, 9.12]], "C": [[0.09, 3.79, 3.3], [1.94, 1.75, 6.94], [2.3, 7.2, 6.3], [1.31, 2.84, 3.12], [2.72, 6.64, 9.07], [7.41, 5.32, 1.92], [6.53, 3.71, 3.89], [2.82, 7.6, 3.57], [1.26, 5.97, 1.97], [5.95, 0.85, 1.35], [8.56, 8.38, 6.68], [8.93, 1.81, 6.88], [6.4, 5.13, 6.9], [9.39, 7.47, 0.59], [0.64, 4.96, 9.49], [2.7, 0.51, 3.45], [5.09, 4.1, 1.51], [7.74, 8.28, 4.02], [2.35, 2.97, 4.49]], "H": [[4.41, 8.07, 1.77], [0.27, 8.28, 4.1], [9.57, 3.55, 4.29], [8.24, 5.52, 2.6], [8.75, 3.48, 8.89], [7.08, 4.49, 4.41], [8.17, 8.44, 7.7], [6.67, 2.81, 8.49], [5.15, 7.1, 3.26], [9.39, 1.2, 4.54], [6.88, 6.26, 1.73], [8.48, 4.89, 4.96], [7.02, 0.49, 9.12], [7.62, 5.96, 8.82], [5.9, 8.07, 7.0], [0.56, 1.21, 0.98], [5.99, 5.8, 7.66], [6.85, 0.68, 6.93], [0.59, 9.37, 8.61], [9.14, 9.29, 6.51], [7.25, 3.36, 0.01], [7.85, 5.04, 0.96], [9.25, 7.85, 9.45], [5.77, 5.81, 9.61], [8.94, 2.9, 6.77], [0.29, 0.29, 2.62], [5.4, 8.44, 9.13], [8.39, 7.34, 1.0], [2.59, 1.11, 6.31], [9.33, 7.61, 6.61], [8.18, 1.1, 0.65], [5.8, 1.71, 2.02], [9.09, 6.46, 8.14], [8.88, 1.61, 7.96], [9.44, 3.04, 1.07], [7.66, 7.19, 3.81], [5.15, 0.98, 7.86]], "N": [[6.54, 2.74, 9.5], [8.26, 1.98, 2.69], [1.09, 5.8, 4.55], [7.13, 1.38, 4.85], [5.45, 9.5, 3.98], [0.45, 1.12, 4.91], [6.87, 9.76, 2.02], [9.41, 9.53, 2.34], [6.09, 8.23, 6.02], [8.86, 5.12, 5.86], [4.75, 1.94, 4.56], [8.42, 5.67, 8.25], [3.71, 9.08, 5.53]]}}, "density": {"method": "It's an input.", "g_per_cm3": 1.85}, "pressure": {"method": "The static pressure at that density, in r²SCAN+rVV10 by our DFT code.", "known_error": "It was within 1.5 GPa of VASP's in 19 films. It depends on the quench, and isn't a prediction of a deposited film's stress.", "gpa": 0.7}, "thermal_conductivity": {"method": "Calculated by the harmonic theory of Allen and Feldman, in r²SCAN+rVV10 without spin, by our plane-wave PAW DFT code. That relaxed the cell's atoms again at its volume, to 0.003 eV/Å, and found its force constants by perturbation theory, at 500 eV and the k-point (¼, ¼, ¼). They were interpolated to 4×4×4 wavevectors, with the long-ranged forces of the Born charges. A mode's diffusivity sums its couplings to the others by the heat flux, and we gave that sum's delta function a Gaussian's standard deviation of 2.1 meV, which is four spacings of the lower half of the modes. The modes have Bose–Einstein statistics, and the structure is frozen at every temperature. Anharmonicity, the long free paths of sound waves, any electrons' heat and a film's interfaces are left out.", "known_error": "It failed its check, and can read far too low. For 17 films of silicon nitride, silicon and carbon at room temperature, it gave a median 0.7 of the measured value, and 0.4 to 1.0 for eight in ten. It told them apart no better than one constant does. Hydrogenated silicon came out at a third of the measured value, and a bulk diamond-like carbon at under a tenth. Three carbon films read 0.8 to 1.5 at room temperature, and 0.4 to 0.9 at 100 K.", "cautions": ["Some of these results are doubtful; see the notes after them."], "at_300_k_w_per_m_k": 0.965, "along_x_y_and_z_at_300_k_w_per_m_k": [0.918, 0.961, 1.01], "by_temperature_w_per_m_k": {"100 K": 0.322, "150 K": 0.524, "200 K": 0.7, "250 K": 0.846, "300 K": 0.965, "400 K": 1.13, "500 K": 1.24, "600 K": 1.31}, "notes_on_the_results": {"cautions": ["In this cell, halving or doubling the Gaussian changes the value at 100 K by 10%."]}}, "dielectric_response": {"method": "Perturbation theory in r²SCAN+rVV10 by our DFT code, on a shifted 2×2×2 mesh, with the ions' part from the harmonic modes at Γ. One soft mode can dominate that part in a cell.", "known_error": "These weren't checked against measurements, and defect levels in a quenched cell's gap can inflate them. In 16 cells the electronic constant was a median 7% above that of a method in VASP, and the static one 11%.", "electronic_dielectric_constant": 5.9, "static_dielectric_constant": 8.19, "mean_born_charges_e": {"B": 0.89, "C": -1.34, "H": -0.02, "N": -1.96}}, "notes_on_the_results": {"remarks": ["One melt gave no relaxation. The relaxation stalled."]}, "run_times": ["r²SCAN+rVV10 relaxation, perturbation theory with a field and Allen–Feldman sums in our DFT code (127 atoms): 699 s on 16 vCPUs (AMD EPYC)."]}